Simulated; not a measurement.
{"formula": "AgZnInSe3", "space_group": "Cm", "property": "point defect", "of": {"defect": "Zn on Ag's site"}, "method": {"name": "HSE06 supercell at one k-point, with the atoms held where r²SCAN+rVV10 left them after a search in PBEsol, and corrected for its size", "program": "VASP 6.6.1, with our DFT code for the band gap and the permittivities, and pydefect 0.10.1 for the correction", "known_error": "This sort of defect wasn't checked systematically, but donors' levels deeper than 0.1 eV were 0.3 eV from measured ones on average, and anion vacancies' 0.5 eV."}, "notes": ["Charges from +1 to −1 were calculated, in a supercell of 48 atoms whose images lie 10.2 Å apart. There, at one mean-value k-point, away from Γ, VASP relaxed eleven defect structures with PBEsol, and then, with r²SCAN+rVV10, the best at each charge that the defect held. A relaxation stops, often at its first step in the second functional, once it is predicted to gain under 4 meV more in the first or 8 meV in the second, and that gain is counted. One that runs out of steps may have up to 50 meV left. The size correction (after Kumagai and Oba) uses a static permittivity of 9.7 to 10.5 by axis, from our DFT code's perturbation theory with r²SCAN. That functional gives this crystal a direct gap of only 0.42 eV, so the permittivity is a rough one, from a coarse k-mesh that avoids the points of high symmetry.", "Only the nearest neighbours are listed, so longer bonds may be left out.", "A shallow level's depth isn't the hybrid's own, since the model takes its mass and permittivity from the study in r²SCAN.", "The remaining notes are on the crystal's structure and ground state.", "r²SCAN+rVV10 puts Cu's and Ag's filled d levels too high, so such a compound's gap is typically 0.6 to 1.1 eV too narrow, and can close."], "caution": "Some of these results are doubtful; see the notes after them.", "structure": {"cell": {"a": 13.861, "b": 4.132, "c": 5.985, "beta": 115.6}, "sites": [["Ag", "2a", 0, 0, 0], ["Zn", "2a", 0.3405, 0, 0.3465], ["In", "2a", 0.6696, 0, 0.6629], ["Se", "2a", 0.1792, 0, 0.9424], ["Se", "2a", 0.496, 0, 0.2661], ["Se", "2a", 0.8344, 0, 0.5642]], "relaxed_in": "r²SCAN+rVV10", "starting_structure": "a calculated one, made by putting other elements into a structure from the Materials Project or the Crystallography Open Database and relaxing it with the learned potential PET-OMat"}, "values": {"host_band_gap_eV": 0.95, "stable_charges": [1, 0], "transition_levels": [{"charges": "+1/0", "above_valence_band_eV": 0.94, "below_conduction_band_eV": 0.01, "kind": "shallow donor"}]}, "ground_state": {"method": "r²SCAN+rVV10", "program": "our DFT code", "energy_above_hull_meV_per_atom": 18, "magnetic_order": "none"}, "notes_on_the_results": {"notes": ["VASP then ran HSE06 on two of the defect's structures and on the perfect cell, with the atoms held. Those are the states that were stable in r²SCAN or might become so, and the hybrid hasn't tested any other charge. The valence-band top is the perfect cell's highest level, moved by r²SCAN's step from its k-point to the true top, and the gap of 1.0 eV is HSE06's by our DFT code.", "As the Fermi level rises through the gap, the defect's charge goes from +1 to 0. (+1/0) is shallow: no deeper state of its electron was found, and a hydrogen-like model with a calculated band mass of 0.1 free-electron masses binds it by roughly 0.014 eV. No negative state was found to be stable in the gap.", "Counting from the valence-band top, the study from r²SCAN+rVV10's energies, in the same gap, has (+1/0) shallow, about 0.014 eV from the conduction-band bottom by a hydrogen-like model.", "At a charge of +1, it has 4 Se at 2.45 to 2.56 Å, where Ag had 4 Se at 2.62 to 2.65 Å.", "In HSE06 some of the charge is in a band at a charge of 0, so that state is left out.", "At a charge of −1 the extra electrons spread widely from each of the search's usual starting structures that settled in PBEsol, whose conduction band lies too low. So four distorted starting structures were relaxed again at a k-point where that band lies 0.17 eV higher. The lowest structure that kept those electrons localised was relaxed in r²SCAN+rVV10 at the usual k-point, and kept them there too.", "These further numbers aren't settled. A state at a charge of 0 isn't counted, since some of the charge is in a band. If it is counted, then by HSE06's own states, at +1 and 0, (+1/0) lies 0.96 eV inside the conduction band. The energy of so spread an electron depends on the cell. At its one k-point, the perfect crystal's lowest empty level lies 1.30 eV above the conduction-band bottom, and the electron gains up to 0.11 eV by exchange with itself."]}, "run_times": {"this_property": ["Our DFT code, r²SCAN single point, 2 runs (6 atoms): 14 s (64 k-points) and 22 s (243 k-points) on 4 vCPUs (AMD EPYC).", "Our DFT code, r²SCAN single point with band energies (6 atoms, 144 k-points, bands at 283 k-points): 15 s on 16 vCPUs (AMD EPYC).", "Our DFT code, r²SCAN single point with band energies, 2 runs (6 atoms): 9 s (135 k-points, bands at 4 k-points) and 14 s (144 k-points, bands at 10 k-points) on 4 vCPUs (AMD EPYC).", "Our DFT code, HSE06 single point with band energies (6 atoms, 135 k-points, bands at 1 k-point): 85 s on 16 vCPUs (AMD EPYC).", "Our DFT code, HSE06 single point (6 atoms, 135 k-points): 72 s on 16 vCPUs (AMD EPYC).", "Our DFT code, r²SCAN DFPT permittivity and Born charges with their ground state (6 atoms, 48 k-points): 2.8 min on 4 vCPUs (AMD EPYC).", "Our DFT code, r²SCAN DFPT Γ-point phonons with their ground state (6 atoms, 48 k-points): 4.2 min on 16 vCPUs (AMD EPYC).", "pydefect, finite-size charge corrections, 14 runs: 2 to 4 s each on 4 vCPUs, summing to 42 s.", "Its runs, timed or not, include those on the perfect crystal, and the semilocal search for the defect's structures."]}}